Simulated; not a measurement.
{"material": "amorphous Ca₀.₈La₀.₂O₁.₁ on Si", "family": "amorphous insulators on silicon, germanium and other cubic channels", "design": {"channel": "Si", "host": "Ca", "guest": "La", "share": 0.2, "nitrogen": 0}, "what": "one cell of amorphous Ca₀.₈La₀.₂O₁.₁", "formula": "Ca40La10O55", "method": "Quenched from the melt with the learned potential PET-MAD, which also gave the vibrations, and relaxed with its cell in r²SCAN (our DFT code). The gap with vibrations is from one snapshot, so its difference from the gap at rest is noisy. A gap is at Γ. It passes over one filled level for every 20 anions, and up to as many empty ones that are spread over fewer than ten atoms. The optical permittivity is from r²SCAN in VASP.", "check_against_measurements": {"summary": "This method failed its check, against internal photoemission from one group on 12 channels and photoemission from seven groups on silicon. Between channels, a change in the insulator's conduction edge over the channel's valence edge was 0.68 eV off (root mean square), where 0.5 was allowed and predicting no change gives 0.70. A change of insulator was 0.69 eV off for electrons, against 0.64, and 0.87 for holes, against 0.92. Without silica, both were about twice as far off as predicting no change. Against internal photoemission, the conduction edges of insulators other than silica lay 0.5 eV too low on silicon, on average, and 0.5 eV too high on germanium. Barriers for holes were 0.7 eV too high on average, and Al₂O₃'s and HfO₂'s on silicon 0.9 to 2.3 eV too high. Nine of the alloy channels weren't compared, SiGe among them. The channel's gap, which the barrier for electrons subtracts, is unchecked, as are the density, the permittivity and the bonds.", "properties": {}}, "caveats": ["By our own rule, a cell is partly crystallised if its cations' strongest Bragg peak is over half a perfect crystal's. Glassy ones have 0.15 to 0.4 of it, and some lie between.", "The hybrid's gaps of these glasses can miss those of real films by about 2 eV either way. Silica's is 9.9 eV against a measured 8.9 (Afanas'ev and Stesmans, 2000)."], "quench_ps": 13.8, "partly_crystallised": true, "density_g_cm3": 3.847, "optical_permittivity_zz": 3.497, "gap_ev": {"r2scan": 3.669, "hse06": 4.639, "dielectric_dependent_pbe0": 5.681, "dielectric_dependent_pbe0_with_vibrations": 5.049}, "cations": {"Ca": {"anions_around": 5.725, "median_bond_angstrom": 2.396}, "La": {"anions_around": 6.1, "median_bond_angstrom": 2.434}}, "largest_force_left_ev_angstrom": 0.561, "structure_from_learned_potential": {"lattice_angstrom": [[12.07, 0.0, 0.0], [0.0, 12.07, 0.0], [0.0, 0.0, 12.07]], "sites_fractional": [["Ca", 0.1551, 0.2425, 0.8984], ["O", 0.3161, 0.4317, 0.2806], ["O", 0.098, 0.0916, 0.0965], ["Ca", 0.7611, 0.0196, 0.2489], ["Ca", 0.9665, 0.182, 0.2186], ["O", 0.4359, 0.8035, 0.8612], ["O", 0.0035, 0.3523, 0.1207], ["Ca", 0.057, 0.11, 0.4594], ["O", 0.0145, 0.9823, 0.5985], ["O", 0.3828, 0.5847, 0.7778], ["O", 0.194, 0.9725, 0.373], ["O", 0.8583, 0.6374, 0.9641], ["O", 0.9646, 0.8512, 0.0619], ["O", 0.291, 0.1267, 0.8153], ["Ca", 0.2499, 0.3237, 0.4245], ["Ca", 0.2272, 0.109, 0.24], ["Ca", 0.7948, 0.2059, 0.4563], ["La", 0.7747, 0.8192, 1.0], ["Ca", 0.8315, 0.3709, 0.6819], ["Ca", 0.6043, 0.9857, 0.4806], ["O", 0.1471, 0.6208, 0.8785], ["Ca", 0.3444, 0.2517, 0.678], ["Ca", 0.6792, 0.9202, 0.7528], ["Ca", 0.7522, 0.5679, 0.1122], ["La", 0.9738, 0.4453, 0.2864], ["La", 0.1565, 0.0217, 0.728], ["O", 0.4911, 0.3012, 0.7925], ["Ca", 0.4986, 0.0798, 0.2268], ["O", 0.9834, 0.3651, 0.8172], ["O", 0.1681, 0.7713, 0.1708], ["O", 0.4016, 0.3798, 0.534], ["O", 0.6832, 0.76, 0.8372], ["Ca", 0.5231, 0.2616, 0.4346], ["Ca", 0.9475, 0.0346, 0.984], ["O", 0.1338, 0.4391, 0.54], ["Ca", 0.4302, 0.7826, 0.4988], ["O", 0.8316, 0.1436, 0.091], ["O", 0.9025, 0.0664, 0.3633], ["O", 0.3739, 0.1787, 0.334], ["Ca", 0.429, 0.9691, 0.7259], ["Ca", 0.5357, 0.4468, 0.659], ["O", 0.7457, 0.2559, 0.8382], ["Ca", 0.5379, 0.6467, 0.9424], ["Ca", 0.3346, 0.0523, 0.4774], ["Ca", 0.2914, 0.5205, 0.6113], ["Ca", 0.067, 0.5152, 0.7517], ["O", 0.6333, 0.5303, 0.7962], ["Ca", 0.4482, 0.3632, 0.1573], ["O", 0.8468, 0.3151, 0.3147], ["O", 0.5665, 0.3915, 0.2992], ["Ca", 0.1846, 0.3496, 0.1564], ["Ca", 0.1301, 0.8464, 0.5188], ["Ca", 0.5369, 0.6953, 0.7157], ["Ca", 0.5856, 0.8084, 0.2538], ["O", 0.4756, 0.6103, 0.5579], ["O", 0.3504, 0.9749, 0.1251], ["O", 0.4152, 0.701, 0.321], ["O", 0.0288, 0.1195, 0.8378], ["O", 0.7382, 0.398, 0.055], ["O", 0.1669, 0.8865, 0.8674], ["O", 0.6328, 0.7128, 0.0918], ["O", 0.5467, 0.8607, 0.6253], ["O", 0.1724, 0.6741, 0.618], ["O", 0.9224, 0.2316, 0.5907], ["O", 0.5463, 0.2118, 0.081], ["O", 0.7993, 0.9821, 0.8828], ["O", 0.6438, 0.1374, 0.343], ["La", 0.2604, 0.7435, 0.7779], ["Ca", 0.7943, 0.6168, 0.7926], ["O", 0.459, 0.9318, 0.3706], ["La", 0.1681, 0.9208, 0.0483], ["Ca", 0.4213, 0.187, 0.9353], ["Ca", 0.0286, 0.6029, 0.5194], ["O", 0.2033, 0.1717, 0.5712], ["La", 0.0371, 0.6494, 0.0318], ["La", 0.3014, 0.4794, 0.9219], ["O", 0.0942, 0.5949, 0.3394], ["O", 0.29, 0.8999, 0.6183], ["O", 0.6645, 0.3167, 0.5824], ["O", 0.4744, 0.1141, 0.5928], ["O", 0.9766, 0.7756, 0.451], ["O", 0.9107, 0.601, 0.1962], ["O", 0.7417, 0.0339, 0.6099], ["Ca", 0.0839, 0.3011, 0.6459], ["Ca", 0.471, 0.5179, 0.3923], ["O", 0.1837, 0.5237, 0.0868], ["O", 0.7149, 0.8817, 0.3624], ["La", 0.8845, 0.3143, 0.9718], ["O", 0.6296, 0.9566, 0.116], ["Ca", 0.9977, 0.7502, 0.2753], ["O", 0.4732, 0.4882, 0.0141], ["Ca", 0.3151, 0.8655, 0.2753], ["Ca", 0.6805, 0.1044, 0.986], ["Ca", 0.8623, 0.9163, 0.4822], ["Ca", 0.6077, 0.3864, 0.9194], ["O", 0.1188, 0.2453, 0.312], ["O", 0.9066, 0.5433, 0.6619], ["O", 0.2206, 0.3783, 0.7681], ["O", 0.5459, 0.042, 0.8596], ["Ca", 0.6938, 0.2897, 0.2084], ["La", 0.6204, 0.1802, 0.7074], ["O", 0.2924, 0.2979, 0.0204], ["Ca", 0.8917, 0.0901, 0.711], ["Ca", 0.4854, 0.9181, 0.9963], ["La", 0.2544, 0.6065, 0.2439]]}, "structure_after_r2scan": {"lattice_angstrom": [[12.336, 0.751, 0.662], [0.751, 11.864, 0.025], [0.662, 0.025, 11.501]], "sites_fractional": [["Ca", 0.1551, 0.2262, 0.9503], ["O", 0.2751, 0.469, 0.3129], ["O", 0.1222, 0.0829, 0.077], ["Ca", 0.8025, 0.0162, 0.2367], ["Ca", 0.9833, 0.1928, 0.2075], ["O", 0.4115, 0.8188, 0.8772], ["O", 0.0099, 0.3472, 0.0781], ["Ca", 0.071, 0.119, 0.4527], ["O", 0.0389, 0.9769, 0.5915], ["O", 0.4043, 0.5789, 0.8244], ["O", 0.234, 0.9884, 0.3603], ["O", 0.9332, 0.6521, 0.9167], ["O", 0.9524, 0.8414, 0.1004], ["O", 0.3001, 0.0879, 0.8423], ["Ca", 0.2343, 0.3231, 0.4369], ["Ca", 0.2545, 0.1305, 0.2182], ["Ca", 0.8002, 0.2098, 0.4485], ["La", 0.8071, 0.7962, 0.0014], ["Ca", 0.8031, 0.4032, 0.6459], ["Ca", 0.6329, 0.9761, 0.4825], ["O", 0.1766, 0.5938, 0.8364], ["Ca", 0.3394, 0.2317, 0.6955], ["Ca", 0.7125, 0.891, 0.7438], ["Ca", 0.6113, 0.5694, 0.127], ["La", 0.8748, 0.4777, 0.1933], ["La", 0.1611, 0.0163, 0.7195], ["O", 0.4704, 0.3001, 0.8172], ["Ca", 0.5278, 0.0771, 0.2243], ["O", 0.9196, 0.4123, 0.7931], ["O", 0.2531, 0.7815, 0.12], ["O", 0.3809, 0.3787, 0.5559], ["O", 0.6766, 0.7474, 0.8742], ["Ca", 0.5206, 0.2658, 0.4428], ["Ca", 0.9815, 0.0038, 0.9838], ["O", 0.1089, 0.4366, 0.5684], ["Ca", 0.4563, 0.7871, 0.505], ["O", 0.8499, 0.1345, 0.0824], ["O", 0.9258, 0.0717, 0.3558], ["O", 0.3867, 0.1956, 0.3315], ["Ca", 0.4461, 0.962, 0.7371], ["Ca", 0.5139, 0.4508, 0.6708], ["O", 0.7438, 0.2229, 0.8394], ["Ca", 0.3945, 0.6653, 0.019], ["Ca", 0.353, 0.0526, 0.469], ["Ca", 0.2412, 0.4902, 0.6489], ["Ca", 0.0229, 0.5583, 0.7542], ["O", 0.656, 0.4954, 0.7676], ["Ca", 0.419, 0.3609, 0.1872], ["O", 0.8324, 0.3251, 0.2919], ["O", 0.5415, 0.4097, 0.3059], ["Ca", 0.1451, 0.4031, 0.1891], ["Ca", 0.1749, 0.8353, 0.4856], ["Ca", 0.5522, 0.6828, 0.7562], ["Ca", 0.6403, 0.8094, 0.2546], ["O", 0.4532, 0.6212, 0.5896], ["O", 0.4006, 0.0099, 0.1025], ["O", 0.3324, 0.7177, 0.3745], ["O", 0.0241, 0.1464, 0.8349], ["O", 0.7394, 0.4196, 0.0569], ["O", 0.1472, 0.8637, 0.873], ["O", 0.5146, 0.7443, 0.1341], ["O", 0.5772, 0.8425, 0.6323], ["O", 0.1691, 0.6696, 0.6007], ["O", 0.9195, 0.2335, 0.5861], ["O", 0.5628, 0.2177, 0.0799], ["O", 0.8361, 0.9543, 0.8724], ["O", 0.6594, 0.1344, 0.3395], ["La", 0.285, 0.7203, 0.7369], ["Ca", 0.7923, 0.5843, 0.8177], ["O", 0.5012, 0.9206, 0.3651], ["La", 0.2594, 0.9417, 0.0002], ["Ca", 0.433, 0.1611, 0.9659], ["Ca", 0.0194, 0.5939, 0.4949], ["O", 0.2069, 0.1665, 0.5835], ["La", 0.0917, 0.7007, 0.9937], ["La", 0.3046, 0.4461, 0.9225], ["O", 0.0132, 0.5629, 0.2729], ["O", 0.314, 0.8957, 0.6158], ["O", 0.6524, 0.3132, 0.5713], ["O", 0.485, 0.108, 0.5935], ["O", 0.0381, 0.769, 0.3963], ["O", 0.7658, 0.6627, 0.1775], ["O", 0.7604, 0.0253, 0.6063], ["Ca", 0.0574, 0.2962, 0.6804], ["Ca", 0.4122, 0.5319, 0.4182], ["O", 0.2107, 0.5581, 0.08], ["O", 0.7744, 0.8696, 0.3613], ["La", 0.8804, 0.2963, 0.9439], ["O", 0.6707, 0.9429, 0.1164], ["Ca", 0.9117, 0.7458, 0.2721], ["O", 0.4763, 0.4884, 0.0492], ["Ca", 0.3683, 0.8596, 0.2502], ["Ca", 0.7061, 0.0864, 0.9783], ["Ca", 0.9095, 0.9222, 0.476], ["Ca", 0.6007, 0.3756, 0.929], ["O", 0.1225, 0.251, 0.3121], ["O", 0.8813, 0.5917, 0.6363], ["O", 0.2043, 0.349, 0.7963], ["O", 0.5756, 0.0241, 0.8539], ["Ca", 0.6822, 0.2895, 0.2051], ["La", 0.6213, 0.1744, 0.7066], ["O", 0.2875, 0.2866, 0.066], ["Ca", 0.8905, 0.0885, 0.715], ["Ca", 0.5394, 0.8789, 0.9939], ["La", 0.1966, 0.652, 0.2703]]}, "run_times": ["r²SCAN and HSE06 on the channel's crystal in our DFT code (8 atoms): 26 s on 16 vCPUs (Intel Xeon).", "melt, quench and vibrations of the glass with PET-MAD, 6 runs (105 atoms): 1,251 to 3,013 s each on 4 vCPUs (AMD EPYC, Intel Xeon).", "r²SCAN relaxation of the glass in our DFT code, 6 runs (105 atoms): 116 to 1,186 s each on 16 vCPUs (AMD EPYC, Intel Xeon).", "levels of the glass in our DFT code, once with HSE06 and twice with dielectric-dependent PBE0, 6 runs (105 atoms): 296 to 961 s each on 16 vCPUs (AMD EPYC, Intel Xeon).", "melt and quench of the insulator on the channel with PET-MAD, 10 runs (230 atoms): 523 to 1,324 s each on 16 vCPUs (AMD EPYC, Intel Xeon).", "r²SCAN relaxation of the stack in our DFT code, 10 runs (230 atoms): 202 to 426 s each on 16 vCPUs (AMD EPYC, Intel Xeon)."]}